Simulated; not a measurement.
{"formula": "YbSeO4", "space_group": "Cmcm", "property": "plasma frequency and Fermi velocity", "method": {"name": "r²SCAN", "program": "The DFT code and BoltzTraP2 26.3.1", "known_error": "In our tests on 28 metals, its plasma frequencies missed the measured ones by 13% in the median and were mostly too high, most of all in the magnets Fe and FeSn, at 1.7 and 2.6 times the measured."}, "notes": ["BoltzTraP2 interpolated the bands from 555 irreducible k-points. The sums over the Fermi surface are at 300 K, without spin–orbit coupling. The plasma frequency is Drude's, unscreened. All electrons are taken to have one mean free path λ, which isn't calculated. Correlations that make electrons heavier are left out.", "The remaining notes are on the crystal's structure and ground state.", "r²SCAN binds trivalent Yb too weakly, by about 0.6 eV for each Yb atom beyond its usual error, and divalent YbCl₂ by 0.4, in our tests against measurement."], "caution": "Some of these results are doubtful; see the notes after them.", "structure": {"cell": {"a": 7.212, "b": 6.43, "c": 7.187}, "sites": [["Yb", "4c", 0, 0.1338, 0.25], ["Se", "4c", 0, 0.6407, 0.25], ["O", "8f", 0, 0.1953, 0.5687], ["O", "8g", 0.1839, 0.4824, 0.25]], "relaxed_in": "r²SCAN", "starting_structure": "a calculated one from the Open Quantum Materials Database"}, "values": {"plasma_frequency_eV": 0.87, "rms_fermi_velocity_1e5_m_per_s": 0.98, "resistivity_times_mean_free_path_1e-16_ohm_m2": 142, "lowest_plasma_frequency_eV": 0.75, "highest_plasma_frequency_eV": 1.03, "resistivity_times_mean_free_path_along_best_axis_1e-16_ohm_m2": 98.7, "resistivity_times_mean_free_path_along_worst_axis_1e-16_ohm_m2": 202}, "ground_state": {"method": "r²SCAN", "program": "dft", "energy_above_hull_meV_per_atom": 186, "magnetic_order": "none"}, "notes_on_the_results": {"notes": ["The plasma frequency is 1.03 eV along c, 0.80 along b and 0.75 along a, with a root mean square of 0.87. On their own k-mesh, these sums have 0.41 states per eV and atom at the Fermi level.", "The resistivity times λ is 98.7 × 10⁻¹⁶ Ω m² along c, 166 along a and 202 along b, with a harmonic mean of 142.", "r²SCAN puts ytterbium's filled 4f states too high, so the real crystal may be a semiconductor, with no Fermi surface.", "The remaining notes are on the crystal's structure and ground state.", "Another structure of this formula, one built by analogy with a form of CaSeO₄, in space group Cmce, lies 61 meV per atom below the crystal.", "r²SCAN puts ytterbium's filled 4f states too high, which often closes a gap. In that functional the crystal's electrons nearly fill whole bands, so the real one may well be a semiconductor.", "Spin–orbit coupling takes the ground state's density of states at the Fermi level from 0.50 to 0.00 per eV per atom. So large a change may come from a sharp peak, and is then unreliable."]}, "run_times": {"this_property": ["r²SCAN single point with band energies, 5 runs (12 atoms, 256 k-points): from 5 s (bands at 93 k-points) to 19 s (bands at 320 k-points) on 16 vCPUs, summing to 65 s.", "BoltzTraP2, band interpolation and Boltzmann transport, 3 runs (12 atoms, 16 bands): from 5 s (93 irreducible k-points) to 6 s (555 irreducible k-points) on 4 vCPUs (AMD EPYC), summing to 16 s.", "Together these used 18 vCPU-minutes."]}}